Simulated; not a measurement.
{"series": "Crystals in P6/mmm with 1 Ba and 2 X in the primitive cell: Hall coefficients", "what_changes": "the element X, and at times its site or the structure's type", "about": "These values are gathered from the members' own records, and the series may have further members that aren't given here. A pair of members is compared in the methods that have both. The methods disagree on it if two put it in opposite orders, each by more than any stated margin, and it's otherwise too close to tell if one is within that margin. Signs are counted likewise. A percentage is null where the mean size is within the margin. Agreement between methods doesn't show that they're right.", "quantities": [{"quantity": "the mean weak-field Hall coefficient at 295 K, for equal mean free paths, in 1e-10 m³/C", "methods_and_checks": ["Plane-wave PAW DFT, on perfect crystals at zero pressure, some of which may really be disordered, or stable only at another pressure or temperature. The main method is r²SCAN. Every method takes the main one's 0 K lattice. The transport is semiclassical, and the scattering isn't calculated: all states are assumed to have equal paths. The mean is a third of the Hall tensor's trace, and is negative for electrons. Our Hall coefficients missed their lab check, which was fixed beforehand for equal paths. In 15 nonmagnetic compounds at room temperature, two of them silicides and none an aluminide, the main method's differed from the measured ones by a median 59%, with one sign wrong, and 5 of 14 elements' signs were wrong too. For equal times the compounds' differed by 57%, with no sign wrong. With the phonons' own scattering they differed by 39%, with no sign wrong, in the 14 that gave a value. Most of the measurements are of films or were read off figures, and three doubtful ones were left out. Other studies of three of our worst misses, which we looked for only afterwards, differ from those used by up to tenfold and lie nearer to ours, so these figures may overstate our errors up to twofold."], "members": [{"member": "BaSi2 (P6/mmm)", "note": "Its lattice has imaginary harmonic phonons at 295 K in r²SCAN, PBEsol and RPBE, of up to 15i meV. Whether the real crystal keeps this structure wasn't calculated. In r²SCAN, PBEsol and RPBE the program warned that its phonons hadn't converged with their meshes. In r²SCAN its bands' parts of the mean Hall coefficient for equal paths nearly cancel, so unequal scattering could change even its sign. In r²SCAN its ρλ differs 3.8-fold between directions, so a polycrystal's Hall coefficient can lie far from this mean.", "r²SCAN": -0.52, "PBEsol": -0.579, "LAK": -1.2, "HSE06": -0.501, "r²SCAN with spin–orbit coupling": -0.511}, {"member": "BaGa2 (P6/mmm)", "note": "The mean Hall coefficient's sign depends on the scattering: r²SCAN's for equal paths is the opposite of that for equal times and the phonons' own scattering in PBEsol, and so may be wrong. In r²SCAN its ρλ differs 3.4-fold between directions, so a polycrystal's Hall coefficient can lie far from this mean.", "r²SCAN": -7.67, "PBEsol": -6.1, "LAK": -7.81, "HSE06": -8.24, "r²SCAN with spin–orbit coupling": -8.46}, {"member": "BaAg2 (P6/mmm)", "r²SCAN": -7.63, "PBEsol": -7.51, "LAK": -7.96, "HSE06": -7.33, "r²SCAN with spin–orbit coupling": -7.65}, {"member": "BaAu2 (P6/mmm)", "r²SCAN": -7.47, "PBEsol": -7.29, "LAK": -7.83, "HSE06": -7.16, "r²SCAN with spin–orbit coupling": -8.52}], "agreement": {"margin": 0.05, "all methods": {"on_each_member's_sign": {"agree": 4, "disagree": 0}, "on_each_pair's_order": {"agree": 3, "disagree": 3}}, "PBEsol against r²SCAN": {"on_each_member's_sign": {"agree": 4, "disagree": 0}, "on_each_pair's_order": {"agree": 4, "disagree": 1, "too_close_to_tell": 1}, "mean_difference": 0.453, "mean_absolute_difference_as_percent_of_the_mean_size": 8.3, "mean_absolute_difference_in_changes_between_members_as_percent_of_their_mean_size": 22.9}, "LAK against r²SCAN": {"on_each_member's_sign": {"agree": 4, "disagree": 0}, "on_each_pair's_order": {"agree": 4, "disagree": 0, "too_close_to_tell": 2}, "mean_difference": -0.378, "mean_absolute_difference_as_percent_of_the_mean_size": 6.5, "mean_absolute_difference_in_changes_between_members_as_percent_of_their_mean_size": 7.6}, "HSE06 against r²SCAN": {"on_each_member's_sign": {"agree": 4, "disagree": 0}, "on_each_pair's_order": {"agree": 5, "disagree": 0, "too_close_to_tell": 1}, "mean_difference": 0.0147, "mean_absolute_difference_as_percent_of_the_mean_size": 5.1, "mean_absolute_difference_in_changes_between_members_as_percent_of_their_mean_size": 13.5}, "r²SCAN with spin–orbit coupling against r²SCAN": {"on_each_member's_sign": {"agree": 4, "disagree": 0}, "on_each_pair's_order": {"agree": 3, "disagree": 2, "too_close_to_tell": 1}, "mean_difference": -0.463, "mean_absolute_difference_as_percent_of_the_mean_size": 8.0, "mean_absolute_difference_in_changes_between_members_as_percent_of_their_mean_size": 18.3}}}, {"quantity": "the mean weak-field Hall coefficient at 295 K, for equal relaxation times, in 1e-10 m³/C", "methods_and_checks": ["Plane-wave PAW DFT, on perfect crystals at zero pressure, some of which may really be disordered, or stable only at another pressure or temperature. The main method is r²SCAN. Every method takes the main one's 0 K lattice. The transport is semiclassical, and the scattering isn't calculated: all states are assumed to have equal times. The mean is a third of the Hall tensor's trace, and is negative for electrons. Our Hall coefficients missed their lab check, which was fixed beforehand for equal paths. In 15 nonmagnetic compounds at room temperature, two of them silicides and none an aluminide, the main method's differed from the measured ones by a median 59%, with one sign wrong, and 5 of 14 elements' signs were wrong too. For equal times the compounds' differed by 57%, with no sign wrong. With the phonons' own scattering they differed by 39%, with no sign wrong, in the 14 that gave a value. Most of the measurements are of films or were read off figures, and three doubtful ones were left out. Other studies of three of our worst misses, which we looked for only afterwards, differ from those used by up to tenfold and lie nearer to ours, so these figures may overstate our errors up to twofold."], "members": [{"member": "BaSi2 (P6/mmm)", "note": "Its lattice has imaginary harmonic phonons at 295 K in r²SCAN, PBEsol and RPBE, of up to 15i meV. Whether the real crystal keeps this structure wasn't calculated. In r²SCAN, PBEsol and RPBE the program warned that its phonons hadn't converged with their meshes. In r²SCAN its bands' parts of the mean Hall coefficient for equal paths nearly cancel, so unequal scattering could change even its sign. In r²SCAN its ρλ differs 3.8-fold between directions, so a polycrystal's Hall coefficient can lie far from this mean.", "r²SCAN": -0.948, "PBEsol": -0.958, "LAK": -1.44, "HSE06": -1.05, "r²SCAN with spin–orbit coupling": -0.96}, {"member": "BaGa2 (P6/mmm)", "note": "The mean Hall coefficient's sign depends on the scattering: r²SCAN's for equal paths is the opposite of that for equal times and the phonons' own scattering in PBEsol, and so may be wrong. In r²SCAN its ρλ differs 3.4-fold between directions, so a polycrystal's Hall coefficient can lie far from this mean.", "r²SCAN": 4.68, "PBEsol": 7.88, "LAK": 4.88, "HSE06": 2.65, "r²SCAN with spin–orbit coupling": 4.9}, {"member": "BaAg2 (P6/mmm)", "r²SCAN": -4.55, "PBEsol": -4.68, "LAK": -4.93, "HSE06": -4.47, "r²SCAN with spin–orbit coupling": -4.51}, {"member": "BaAu2 (P6/mmm)", "r²SCAN": -3.91, "PBEsol": -4.23, "LAK": -3.81, "HSE06": -3.84, "r²SCAN with spin–orbit coupling": -4.02}], "agreement": {"margin": 0.05, "all methods": {"on_each_member's_sign": {"agree": 4, "disagree": 0}, "on_each_pair's_order": {"agree": 6, "disagree": 0}}, "PBEsol against r²SCAN": {"on_each_member's_sign": {"agree": 4, "disagree": 0}, "on_each_pair's_order": {"agree": 6, "disagree": 0}, "mean_difference": 0.685, "mean_absolute_difference_as_percent_of_the_mean_size": 26.0, "mean_absolute_difference_in_changes_between_members_as_percent_of_their_mean_size": 34.8}, "LAK against r²SCAN": {"on_each_member's_sign": {"agree": 4, "disagree": 0}, "on_each_pair's_order": {"agree": 6, "disagree": 0}, "mean_difference": -0.143, "mean_absolute_difference_as_percent_of_the_mean_size": 8.3, "mean_absolute_difference_in_changes_between_members_as_percent_of_their_mean_size": 8.3}, "HSE06 against r²SCAN": {"on_each_member's_sign": {"agree": 4, "disagree": 0}, "on_each_pair's_order": {"agree": 6, "disagree": 0}, "mean_difference": -0.495, "mean_absolute_difference_as_percent_of_the_mean_size": 16.2, "mean_absolute_difference_in_changes_between_members_as_percent_of_their_mean_size": 21.2}, "r²SCAN with spin–orbit coupling against r²SCAN": {"on_each_member's_sign": {"agree": 4, "disagree": 0}, "on_each_pair's_order": {"agree": 6, "disagree": 0}, "mean_difference": 0.0345, "mean_absolute_difference_as_percent_of_the_mean_size": 2.7, "mean_absolute_difference_in_changes_between_members_as_percent_of_their_mean_size": 3.4}}}, {"quantity": "the mean weak-field Hall coefficient at 295 K, for the phonons' own scattering, in 1e-10 m³/C", "methods_and_checks": ["Plane-wave PAW DFT, on perfect crystals at zero pressure, some of which may really be disordered, or stable only at another pressure or temperature. The main method is r²SCAN. The linearised Boltzmann equation was solved at 295 K, at each functional's own 0 K lattice and without spin–orbit coupling, with harmonic phonons and their couplings from density-functional perturbation theory. It leaves out thermal expansion, anharmonicity, defects and all other scattering. The mean is a third of the Hall tensor's trace, and is negative for electrons. Our Hall coefficients missed their lab check, which was fixed beforehand for equal paths. In 15 nonmagnetic compounds at room temperature, two of them silicides and none an aluminide, the main method's differed from the measured ones by a median 59%, with one sign wrong, and 5 of 14 elements' signs were wrong too. For equal times the compounds' differed by 57%, with no sign wrong. With the phonons' own scattering they differed by 39%, with no sign wrong, in the 14 that gave a value. Most of the measurements are of films or were read off figures, and three doubtful ones were left out. Other studies of three of our worst misses, which we looked for only afterwards, differ from those used by up to tenfold and lie nearer to ours, so these figures may overstate our errors up to twofold."], "members": [{"member": "BaSi2 (P6/mmm)", "note": "Its lattice has imaginary harmonic phonons at 295 K in r²SCAN, PBEsol and RPBE, of up to 15i meV. Whether the real crystal keeps this structure wasn't calculated. In r²SCAN, PBEsol and RPBE the program warned that its phonons hadn't converged with their meshes. In r²SCAN its ρλ differs 3.8-fold between directions, so a polycrystal's Hall coefficient can lie far from this mean. There's no value in r²SCAN, PBEsol and RPBE."}, {"member": "BaGa2 (P6/mmm)", "note": "In r²SCAN its ρλ differs 3.4-fold between directions, so a polycrystal's Hall coefficient can lie far from this mean. With the phonons' scattering, the methods disagree on the mean Hall coefficient's sign.", "r²SCAN": -2.61, "PBEsol": 0.92, "RPBE": -3.94}, {"member": "BaAg2 (P6/mmm)", "r²SCAN": -6.22, "PBEsol": -5.95, "RPBE": -6.98}, {"member": "BaAu2 (P6/mmm)", "r²SCAN": -7.87, "PBEsol": -6.96, "RPBE": -8.81}], "agreement": {"margin": 0.05, "all methods": {"on_each_member's_sign": {"agree": 2, "disagree": 1}, "on_each_pair's_order": {"agree": 3, "disagree": 0}}, "PBEsol against r²SCAN": {"on_each_member's_sign": {"agree": 2, "disagree": 1}, "on_each_pair's_order": {"agree": 3, "disagree": 0}, "mean_difference": 1.57, "mean_absolute_difference_as_percent_of_the_mean_size": 28.2, "mean_absolute_difference_in_changes_between_members_as_percent_of_their_mean_size": 62.0}, "RPBE against r²SCAN": {"on_each_member's_sign": {"agree": 3, "disagree": 0}, "on_each_pair's_order": {"agree": 3, "disagree": 0}, "mean_difference": -1.01, "mean_absolute_difference_as_percent_of_the_mean_size": 18.1, "mean_absolute_difference_in_changes_between_members_as_percent_of_their_mean_size": 10.8}}}, {"quantity": "the transverse magnetoresistance at 295 K, in 10 T and for a path of 10 nm, in %", "methods_and_checks": ["Plane-wave PAW DFT, on perfect crystals at zero pressure, some of which may really be disordered, or stable only at another pressure or temperature. The main method is r²SCAN. Every method takes the main one's 0 K lattice. The transport is semiclassical, and the scattering isn't calculated: all states are assumed to have equal paths. It's a mean over three axes at right angles, and has no lab check."], "members": [{"member": "BaSi2 (P6/mmm)", "note": "Its lattice has imaginary harmonic phonons at 295 K in r²SCAN, PBEsol and RPBE, of up to 15i meV. Whether the real crystal keeps this structure wasn't calculated. In r²SCAN, PBEsol and RPBE the program warned that its phonons hadn't converged with their meshes.", "r²SCAN": 1.3, "PBEsol": 1.4, "LAK": 1.2, "HSE06": 1.2, "r²SCAN with spin–orbit coupling": 1.3}, {"member": "BaGa2 (P6/mmm)", "r²SCAN": 1.0, "PBEsol": 1.1, "LAK": 1.1, "HSE06": 1.0, "r²SCAN with spin–orbit coupling": 1.0}, {"member": "BaAg2 (P6/mmm)", "r²SCAN": 1.2, "PBEsol": 1.2, "LAK": 1.2, "HSE06": 1.2, "r²SCAN with spin–orbit coupling": 1.1}, {"member": "BaAu2 (P6/mmm)", "r²SCAN": 1.3, "PBEsol": 1.2, "LAK": 1.3, "HSE06": 1.2, "r²SCAN with spin–orbit coupling": 1.2}], "agreement": {"margin": 0.01, "all methods": {"on_each_member's_sign": {"agree": 4, "disagree": 0}, "on_each_pair's_order": {"agree": 3, "disagree": 1, "too_close_to_tell": 2}}, "PBEsol against r²SCAN": {"on_each_member's_sign": {"agree": 4, "disagree": 0}, "on_each_pair's_order": {"agree": 4, "disagree": 0, "too_close_to_tell": 2}, "mean_difference": 0.025, "mean_absolute_difference_as_percent_of_the_mean_size": 6.3, "mean_absolute_difference_in_changes_between_members_as_percent_of_their_mean_size": 70.0}, "LAK against r²SCAN": {"on_each_member's_sign": {"agree": 4, "disagree": 0}, "on_each_pair's_order": {"agree": 4, "disagree": 0, "too_close_to_tell": 2}, "mean_difference": 0.0, "mean_absolute_difference_as_percent_of_the_mean_size": 4.2, "mean_absolute_difference_in_changes_between_members_as_percent_of_their_mean_size": 60.0}, "HSE06 against r²SCAN": {"on_each_member's_sign": {"agree": 4, "disagree": 0}, "on_each_pair's_order": {"agree": 3, "disagree": 0, "too_close_to_tell": 3}, "mean_difference": -0.05, "mean_absolute_difference_as_percent_of_the_mean_size": 4.2, "mean_absolute_difference_in_changes_between_members_as_percent_of_their_mean_size": 40.0}, "r²SCAN with spin–orbit coupling against r²SCAN": {"on_each_member's_sign": {"agree": 4, "disagree": 0}, "on_each_pair's_order": {"agree": 5, "disagree": 0, "too_close_to_tell": 1}, "mean_difference": -0.05, "mean_absolute_difference_as_percent_of_the_mean_size": 4.2, "mean_absolute_difference_in_changes_between_members_as_percent_of_their_mean_size": 40.0}}}]}